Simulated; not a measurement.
{"formula": "C16H10O4", "space_group": "P2_1/c", "property": "electric field gradients and quadrupole couplings", "method": {"name": "r²SCAN+rVV10", "program": "dft", "known_error": "In our tests on 74 crystals, 83 quadrupole couplings of various elements lay typically 10% from the measured ones, and within 25% four times in five, though small ones can be far off."}, "notes": ["The gradients are for atoms at rest. Vzz is the tensor's principal value of largest size. A coupling is the size of eQVzz/h, for the isotope's tabulated quadrupole moment Q (Stone, IAEA, INDC(NDS)-0833, 2021). A site's number counts its element's sites in the structure's order.", "Our tests had no ²H. Where water or a CH₃, NH₃ or NH₄ group turns, a measured coupling is an average, and can be far smaller."], "caution": "Some of these results are doubtful; see the notes after them.", "values": {"sites": {"C1": {"Vzz_1e21_V_per_m2": 3.2, "asymmetry": 0.74}, "C2": {"Vzz_1e21_V_per_m2": 1.69, "asymmetry": 0.34}, "C3": {"Vzz_1e21_V_per_m2": 1.72, "asymmetry": 0.3}, "C4": {"Vzz_1e21_V_per_m2": 3.13, "asymmetry": 0.78}, "C5": {"Vzz_1e21_V_per_m2": 3.12, "asymmetry": 0.78}, "C6": {"Vzz_1e21_V_per_m2": 1.66, "asymmetry": 0.42}, "C7": {"Vzz_1e21_V_per_m2": -3.32, "asymmetry": 0.97}, "C8": {"Vzz_1e21_V_per_m2": 1.9, "asymmetry": 0.31}, "H1": {"Vzz_1e21_V_per_m2": 3.0, "asymmetry": 0.06, "isotope": "2H", "quadrupole_coupling_size_MHz": 0.207, "highest_NQR_line_MHz": 0.159}, "H2": {"Vzz_1e21_V_per_m2": 2.94, "asymmetry": 0.06, "isotope": "2H", "quadrupole_coupling_size_MHz": 0.203, "highest_NQR_line_MHz": 0.155}, "H3": {"Vzz_1e21_V_per_m2": 2.97, "asymmetry": 0.06, "isotope": "2H", "quadrupole_coupling_size_MHz": 0.205, "highest_NQR_line_MHz": 0.157}, "H4": {"Vzz_1e21_V_per_m2": 2.93, "asymmetry": 0.12, "isotope": "2H", "quadrupole_coupling_size_MHz": 0.202, "highest_NQR_line_MHz": 0.158}, "H5": {"Vzz_1e21_V_per_m2": 3.02, "asymmetry": 0.06, "isotope": "2H", "quadrupole_coupling_size_MHz": 0.209, "highest_NQR_line_MHz": 0.16}, "O1": {"Vzz_1e21_V_per_m2": 14.7, "asymmetry": 0.3, "Vzz_axis": "at 37° to its shortest bond (to C)", "isotope": "17O", "quadrupole_coupling_size_MHz": 9.08, "highest_NQR_line_MHz": 2.68}, "O2": {"Vzz_1e21_V_per_m2": 13.9, "asymmetry": 0.16, "Vzz_axis": "at 35° to its shortest bond (to C)", "isotope": "17O", "quadrupole_coupling_size_MHz": 8.63, "highest_NQR_line_MHz": 2.58}}}, "structure": {"cell": {"a": 10.993, "b": 5.321, "c": 10.802, "beta": 114.25}, "sites": [["C", "4e", 0.0401, 0.1012, 0.4958], ["C", "4e", 0.0547, 0.2171, 0.3893], ["C", "4e", 0.1482, 0.0869, 0.9458], ["C", "4e", 0.1854, 0.0951, 0.0834], ["C", "4e", 0.2733, 0.556, 0.6918], ["C", "4e", 0.3219, 0.5412, 0.8305], ["C", "4e", 0.4036, 0.6164, 0.2721], ["C", "4e", 0.4064, 0.7465, 0.3817], ["H", "4e", 0.0051, 0.1666, 0.2837], ["H", "4e", 0.1858, 0.5438, 0.3935], ["H", "4e", 0.2991, 0.1025, 0.3879], ["H", "4e", 0.448, 0.0561, 0.7585], ["H", "4e", 0.4613, 0.6988, 0.4871], ["O", "4e", 0.1203, 0.2141, 0.6155], ["O", "4e", 0.323, 0.7348, 0.1551]], "relaxed_in": "r²SCAN+rVV10", "starting_structure": "a measured one from the Crystallography Open Database"}, "ground_state": {"method": "r²SCAN+rVV10", "program": "dft", "energy_above_hull_meV_per_atom": 326, "magnetic_order": "none"}, "notes_on_the_results": {"notes": ["By Löwdin's projections, O1's p orbital along the axis of Vzz holds 1.27 electrons, and the two across it 1.68 each on average; O2's p orbital along the axis of Vzz holds 1.28 electrons, and the two across it 1.67 each on average. These counts move charge from anions to cations, so they compare only between sites with like neighbours, and to about 0.03 electron. In our tests such counts followed large changes of a gradient, but not always those of about 10%.", "Where the asymmetry is near 1, Vzz's sign and axis say little.", "The remaining notes are on the crystal's structure and ground state.", "In our tests on crystals of molecules, so narrow a gap in r²SCAN+rVV10 was typically 25 to 40% narrower than HSE06's, which may itself be too narrow."]}, "run_times": {"this_property": ["r²SCAN+rVV10 single point with electric field gradients (60 atoms, 64 k-points): 17 s on 16 vCPUs (AMD EPYC).", "r²SCAN+rVV10 single point (60 atoms, 64 k-points): 25 s on 16 vCPUs (AMD EPYC).", "Together these used 11 vCPU-minutes."]}}